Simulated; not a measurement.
{"formula": "Ba2GeSb4S10", "space_group": "P4_2/mbc", "property": "point defect", "of": {"defect": "Sb on Ge's site"}, "method": {"name": "r²SCAN+rVV10 supercell at one k-point, searched from several starting structures in PBEsol, corrected for its size, and set against HSE06's band edges", "program": "VASP 6.6.1, with our DFT code for the band edges and the permittivity, and pydefect 0.10.1 for the correction"}, "notes": ["Charges from +1 to −1 were calculated, in a supercell of 68 atoms whose images lie 11.4 Å apart. There, at one mean-value k-point, away from Γ, VASP relaxed eleven defect structures with PBEsol, and then, with r²SCAN+rVV10, the best at each charge that the defect held. A relaxation stops, often at its first step in the second functional, once it is predicted to gain under 4 meV more in the first or 8 meV in the second, and that gain is counted. One that runs out of steps may have up to 50 meV left. The size correction (after Kumagai and Oba) uses a static permittivity of 18 to 26 by axis.", "Only the nearest neighbours are listed, so longer bonds may be left out.", "The remaining notes are on the crystal's structure and ground state.", "The gap in r²SCAN+rVV10 is typically 20 to 30% too narrow, by our tests."], "values": {"host_band_gap_eV": 1.85, "stable_charges": [1, -1], "transition_levels": [{"charges": "+1/-1", "above_valence_band_eV": 1.19, "below_conduction_band_eV": 0.67}], "formation_energy_with_fermi_level_at_valence_band_top_eV": {"+1": -0.2, "0": 1.13, "-1": 2.18}, "formation_energy_with_fermi_level_in_mid_gap_eV": 0.72, "growth_for_these_energies": {"favours_the_defect": "most", "chemical_potentials_from_elements_at_0_K_eV": {"Sb": -0.8, "Ge": -1.35}, "in_equilibrium_with": ["elemental S", "solid Sb₂S₃ from the Materials Project", "solid BaSb₂S₄ from the Materials Project"]}, "opposite_growth": {"chemical_potentials_from_elements_at_0_K_eV": {"Sb": 0.0, "Ge": -0.16}, "in_equilibrium_with": ["elemental Sb", "solid BaGe₂S₅ from the Materials Project"], "adds_to_formation_energy_eV": 0.39}, "capture_of_a_carrier": {"charge_before": -1, "captures": "hole", "zero_phonon_line_eV": 1.05, "relaxation_energy_eV": 0.5, "mean_phonon_energy_meV": 25, "huang_rhys_factor": 20.0, "classical_barrier_to_nonradiative_capture_eV": 0.15, "emission_peak_if_radiative_eV": 0.55, "emission_width_at_300_K_eV": 0.39}}, "structure": {"cell": {"a": 11.393, "c": 13.569}, "sites": [["Ba", "8g", 0.2334, 0.7334, 0.25], ["Ge", "4b", 0, 0, 0.25], ["Sb", "8h", 0.039, 0.845, 0], ["Sb", "8h", 0.1309, 0.4126, 0], ["S", "8h", 0.2306, 0.7437, 0], ["S", "16i", 0.0192, 0.1531, 0.3492], ["S", "16i", 0.021, 0.3185, 0.1335]], "relaxed_in": "r²SCAN+rVV10", "starting_structure": "a measured one from the Crystallography Open Database"}, "ground_state": {"method": "r²SCAN+rVV10", "program": "our DFT code", "energy_above_hull_meV_per_atom": 0, "magnetic_order": "none"}, "notes_on_the_results": {"notes": ["Aligned by the mean electrostatic potential, HSE06's valence-band top lies 0.27 eV below r²SCAN+rVV10's, and its conduction-band bottom 0.18 eV above r²SCAN+rVV10's, whose gap is 1.41 eV with the supercell's settings. These values leave out spin–orbit coupling, which hardly changes the ground state's gap. Unless it is said below, a deep level stays put while those edges move, so its depth changes by that edge's shift.", "The level (+1/−1) takes more than one electron at once (negative U), and there the charge 0 lies 0.14 eV higher.", "At a charge of +1, it has 4 S at 2.34 Å, where Ge had 4 S at 2.21 Å. At a charge of −1, it has 4 S at 2.48 to 2.75 Å, where Ge had 4 S at 2.21 Å.", "At a charge of −1 the defect can capture a hole from the valence-band top, which frees 1.05 eV. The atoms then move, by 5.0 amu^½ Å in mass-weighted distance, and give 0.50 eV to phonons, so the emission peaks at 0.55 eV. Of that relaxation, 0.12 eV is the correction for the cell's size, mostly for the ions' polarisation beyond it. The motion and its forces are only those within the cell. By the forces that set off that motion, the phonons' mean energy is 25 meV, and so the Huang–Rhys factor is 20. That makes the band 0.26 eV wide at half its height in the cold, and 0.39 eV at 300 K. The two states' parabolas cross 0.15 eV up, which is the classical barrier to capture without light. Any error in HSE06's gap passes into these energies. This capture is at the level (0/−1), 1.05 eV above the valence-band top and 0.81 eV below the conduction-band bottom. That isn't among the levels above, since the state at a charge of 0 misses being stable by 0.14 eV where it comes nearest. In that state, with one unpaired electron and 69% of the atoms' spin on one Sb and four S, it has 4 S at 2.45 Å, where Ge had 4 S at 2.21 Å. Stiff modes rule the phonons' mean energy, so the Huang–Rhys factor is a lower bound. In our tests in GaN, this method's emission peaks were 0.15 to 0.9 eV too low.", "With the Fermi level less than 0.20 eV above the valence-band top its energy is below zero, so it would form until it had pushed the Fermi level back."], "on_the_method": {"known_error": "This sort of defect wasn't checked systematically, but donors' levels deeper than 0.1 eV were 0.4 eV from measured ones on average, and anion vacancies' 0.6 eV; formation energies were 0.5 eV off for Schottky and Frenkel pairs, nearly all in halides, and a like calculation of neutral oxygen vacancies was 0.8 eV off."}}, "run_times": {"this_property": ["Our DFT code, r²SCAN single point, 2 runs (68 atoms): 13 s (8 k-points) and 27 s (36 k-points) on 16 vCPUs (AMD EPYC).", "Our DFT code, r²SCAN single point with band energies, 3 runs (68 atoms): from 19 s (8 k-points, bands at 3 k-points) to 44 s (8 k-points, bands at 21 k-points) on 16 vCPUs (AMD EPYC), summing to 94 s.", "Our DFT code, HSE06 single point (68 atoms, 2 k-points): 6.5 min on 32 vCPUs (AMD EPYC).", "Our DFT code, r²SCAN DFPT Γ-point phonons, permittivity and Born charges with their ground state (68 atoms, 3×3×3 k-mesh, further k-points of its own for the field's response): 12 min on 16 vCPUs (AMD EPYC).", "pydefect, finite-size charge corrections, 11 runs: 2 to 6 s each on 4 vCPUs (Intel Xeon), summing to 35 s.", "Its runs, timed or not, include those on the perfect crystal, and any on an element, but not those behind its hull of competing phases."]}}